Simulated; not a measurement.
{"formula": "Ba4Pd4Ga", "space_group": "P4_2/n", "property": "orbital make-up of the electronic states", "method": {"name": "r²SCAN, with Löwdin's projections of the states", "program": "our DFT code", "known_error": "In our tests on 61 crystals, our DFT code and VASP agreed within 0.05 eV on a centre and 1 point on a share nine times in ten, but another choice of orbitals often changes a share by 10 to 60% of itself, and typically moves a centre by 0.1 eV, or by 0.3 for an early metal's d and 0.7 for a metal's p."}, "notes": ["Our DFT code projects the states on free atoms' orbitals, made orthogonal by Löwdin's method, and our own script averages over energy, so counts and shares are approximate.", "A shell's centre is the mean energy of the middle 80% of its filled states, over all its element's atoms, and its marks are the means around their 10% and 90% points. Its count includes its share of the bonds, so a formally empty shell has one too.", "Energies are from the Fermi level, and states are counted down to −12 eV, or −17 for Ba 5p, Ga 4s and Ga 4p. A shell may have gaps between its marks, so its centre is a mean and needn't be a level. Weight in a distant band can pull a mark far out, and the centre too.", "Densities of states are of both spins, and are converged to about 5%, except beside narrow peaks and in dips. Those at the Fermi level are averaged over about 0.1 eV, so beside a steep edge they take in its tail.", "The rest of the states lies in shells that aren't named, such as most elements' outer s, or in no orbital, as between the atoms. Most metals' empty p shells aren't projected on, so their neighbours' counts and shares take in part of that weight.", "The empty d shell of Ba is projected on for the shares, and not for the counts.", "The d shell of Ba is wide enough to take in part of the neighbours' states, so its weight at the Fermi level can be too high.", "These states are calculated without spin–orbit coupling, which would split Ba 5p."], "structure": {"origin_choice": 2, "cell": {"a": 9.202, "c": 6.315}, "sites": [["Ba", "8g", 0.0275, 0.6879, 0.0945], ["Pd", "8g", 0.03, 0.3633, 0.4161], ["Ga", "2a", 0.25, 0.25, 0.25]], "relaxed_in": "r²SCAN", "starting_structure": "a calculated one from the Alexandria database"}, "values": {"filled_shells": {"Ba 5p": {"electrons_per_atom": 6.0, "centre_eV": -14.07, "lower_mark_eV": -14.5, "upper_mark_eV": -13.8}, "Pd 4d": {"electrons_per_atom": 9.6, "centre_eV": -2.79, "lower_mark_eV": -3.6, "upper_mark_eV": -2.1}, "Ga 4s": {"electrons_per_atom": 1.5, "centre_eV": -6.18, "lower_mark_eV": -7.0, "upper_mark_eV": -1.0}, "Ga 4p": {"electrons_per_atom": 2.5, "centre_eV": -2.36, "lower_mark_eV": -5.1, "upper_mark_eV": -0.3}}, "states_at_the_fermi_level_per_eV_per_atom": 0.55, "mean_states_per_eV_per_atom_in_ranges_from_the_fermi_level": {"−1.5 to 0 eV": 0.41, "−0.3 to 0 eV": 0.57, "0 to 0.3 eV": 0.51, "0 to 1.5 eV": 0.78}, "shares_at_the_fermi_level_percent": {"Ba 5d": 51, "Ga 4p": 13, "Pd 4d": 11, "Ga 4s": 2, "the rest": 24}, "states_at_the_fermi_level_per_eV_per_atom_of_its_element": {"Ba 5d": 0.64, "Pd 4d": 0.14, "Ga 4s": 0.082, "Ga 4p": 0.62}}, "ground_state": {"method": "r²SCAN", "program": "our DFT code", "energy_above_hull_meV_per_atom": 66, "magnetic_order": "none"}, "notes_on_the_results": {"notes": ["Within 1.5 eV of the Fermi level the density of states, per eV and atom and averaged over about 0.1 eV, is highest (1.23) at +1.40 eV. Within 1.5 eV of the Fermi level it is lowest (0.22) at −0.80 eV."]}, "run_times": {"this_property": ["Our DFT code, r²SCAN single point with density of states, 2 runs (18 atoms, 96 k-points, 539-point k-mesh for the density of states): 76 s to 2.1 min each on 16 vCPUs (Intel Xeon).", "Of these, the runs added for the analysis of the shells (methods run: r²SCAN) used 20 vCPU-minutes.", "Of these, the runs added for the analysis of the Fermi level (methods run: r²SCAN) used 33 vCPU-minutes.", "A calculation may also rest on runs that weren't added for it."]}}